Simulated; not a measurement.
{"formula": "Cs3PO4", "space_group": "Pnma", "property": "orbital make-up of the electronic states", "method": {"name": "r²SCAN, with Löwdin's projections of the states", "program": "our DFT code", "known_error": "In our tests on 61 crystals, our DFT code and VASP agreed within 0.05 eV on a centre and 1 point on a share nine times in ten, but another choice of orbitals often changes a share by 10 to 60% of itself, and typically moves a centre by 0.1 eV, or by 0.3 for an early metal's d and 0.7 for a metal's p."}, "notes": ["Our DFT code projects the states on free atoms' orbitals, made orthogonal by Löwdin's method, and our own script averages over energy, so counts and shares are approximate.", "A shell's centre is the mean energy of the middle 80% of its filled states, over all its element's atoms, and its marks are the means around their 10% and 90% points. Its count includes its share of the bonds, so a formally empty shell has one too.", "What a shell has below the lowest energy that is counted, as in the 2s bands of N, O and F, is left out, so its count can be short.", "Energies are from the valence-band top, and states are counted down to −12 eV, or −17 for Cs 5p. A shell may have gaps between its marks, so its centre is a mean and needn't be a level. Weight in a distant band can pull a mark far out, and the centre too.", "The shares of the highest filled and the lowest empty state are means over any states that are degenerate with them. Those within 0.3 eV can differ, since a flatter band nearby can outweigh that state.", "The empty d shell of Cs isn't projected on, so the other atoms' shares take in part of that weight.", "These states are calculated without spin–orbit coupling, which would split Cs 5p.", "The remaining notes are on the crystal's structure and ground state.", "The gap in r²SCAN is typically 20 to 30% too narrow, by our tests."], "caution": "Some of these results are doubtful; see the notes after them.", "structure": {"cell": {"a": 12.239, "b": 8.933, "c": 6.478}, "sites": [["Cs", "4c", 0.0762, 0.25, 0.1404], ["Cs", "8d", 0.1452, 0.0081, 0.6824], ["P", "4c", 0.3877, 0.25, 0.7737], ["O", "4c", 0.2781, 0.25, 0.8956], ["O", "4c", 0.4837, 0.25, 0.9319], ["O", "8d", 0.1053, 0.6069, 0.1382]], "relaxed_in": "r²SCAN", "starting_structure": "a calculated one from the Materials Project"}, "values": {"filled_shells": {"Cs 5p": {"electrons_per_atom": 5.9, "centre_eV": -7.31, "lower_mark_eV": -8.1, "upper_mark_eV": -6.4}, "P 3p": {"electrons_per_atom": 1.1, "centre_eV": -4.17, "lower_mark_eV": -5.2, "upper_mark_eV": -2.9}, "O 2p": {"electrons_per_atom": 5.2, "centre_eV": -1.96, "lower_mark_eV": -5.1, "upper_mark_eV": -0.2}}, "shares_within_0.3_eV_of_the_valence_band_top_percent": {"O 2p": 97, "the rest": 3}, "shares_within_0.3_eV_of_the_conduction_band_bottom_percent": {"O 2p": 2, "the rest": 98}, "shares_of_the_highest_filled_state_percent": {"O 2p": 97, "the rest": 3}, "shares_of_the_lowest_empty_state_percent": {"O 2p": 1, "the rest": 99}}, "ground_state": {"method": "r²SCAN", "program": "our DFT code", "energy_above_hull_meV_per_atom": 0, "magnetic_order": "none"}, "notes_on_the_results": {"notes": ["The highest energy at which Cs 5p holds most of the states is −6.65 eV, and the next band begins 0.20 eV above that.", "The rest of the states lies in shells that aren't named, such as most elements' outer s, or in no orbital, as between the atoms. At the conduction-band bottom it is so large that the named shells are a poor description. Most metals' empty p shells aren't projected on, so their neighbours' counts and shares take in part of that weight."]}, "run_times": {"this_property": ["Our DFT code, r²SCAN single point with density of states (32 atoms, 36 k-points, 315-point k-mesh for the density of states): 69 s on 16 vCPUs (AMD EPYC)."]}}